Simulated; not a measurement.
{"formula": "Rb4TiO4", "space_group": "P-1", "property": "band gap", "method": {"name": "HSE06, without phonons or spin–orbit coupling, but for the values that name the coupling", "program": "dft"}, "notes": ["Coordinates of k are in the reciprocal axes of the conventional cell."], "values": {"band_gap_eV": 4.31, "gap_type": "indirect", "valence_top_at": "zone-boundary point k = (0.5, 0.5, 0)", "conduction_bottom_at": "Γ", "least_direct_gap_eV": 4.41, "least_direct_gap_at": "Γ", "band_gap_with_spin_orbit_eV": 4.31}, "structure": {"cell": {"a": 6.692, "b": 6.737, "c": 9.86, "alpha": 72.07, "beta": 79.43, "gamma": 66.09}, "sites": [["Rb", "2i", 0.2165, 0.4647, 0.1251], ["Rb", "2i", 0.2439, 0.2675, 0.5353], ["Rb", "2i", 0.2491, 0.9116, 0.3437], ["Rb", "2i", 0.2792, 0.007, 0.9395], ["Ti", "2i", 0.2662, 0.6571, 0.7477], ["O", "2i", 0.0522, 0.7911, 0.8722], ["O", "2i", 0.1207, 0.6685, 0.6035], ["O", "2i", 0.431, 0.3682, 0.8419], ["O", "2i", 0.4419, 0.8224, 0.6865]], "relaxed_in": "r²SCAN", "starting_structure": "a calculated one from the Materials Project"}, "ground_state": {"method": "r²SCAN", "program": "dft", "energy_above_hull_meV_per_atom": 0, "band_gap_eV": 3.43, "magnetic_order": "none"}, "notes_on_the_results": {"notes": ["Spin–orbit coupling doesn't change the gap in r²SCAN on this structure, and so is taken not to change HSE06's."], "on_the_method": {"known_error": "In our tests on 35 oxides of early transition metals to which it gave over 4 eV, HSE06's gap was always wider than the measured one, mostly an edge of absorption, by 1.0 eV on average."}}, "run_times": {"this_property": ["HSE06 single point with band energies (18 atoms, 18 k-points, bands at 6 k-points): 40 s on 16 vCPUs (AMD EPYC).", "r²SCAN+SOC single point with band energies (18 atoms, 24 k-points, with a search for the band edges over many further k-points): 12 s on 16 vCPUs (AMD EPYC).", "Together these used 14 vCPU-minutes.", "Of these, the runs added for a study of the band edges with spin–orbit coupling (methods run: r²SCAN+SOC) used 3.2 vCPU-minutes.", "A calculation may also rest on runs that weren't added for it."]}}